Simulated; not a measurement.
{"formula": "PuZnPN", "space_group": "R-3m", "property": "magnetic ground state among collinear orders", "method": {"name": "r²SCAN", "program": "dft", "known_error": "On compounds of Ce, Yb and the actinides in our tests, it told rightly whether a magnet has a net moment or is an antiferromagnet in 29 of 41, and gave moments to 30 of 43 that have no magnetic order."}, "notes": ["The moments are spins alone, and a site's is that within a sphere whose radius is about 0.4 of its atom's shortest bond.", "The values with spin–orbit coupling rest on a further run, with no atom moved and the spins started along c. All the others leave it out. A small change in an actinide's spin doesn't show that the coupling matters little.", "The polarisation is averaged over about 0.1 eV.", "A partly filled 5f shell has several states in r²SCAN, and a calculation can end in one that is up to 0.1 eV per atom above the lowest, with another gap and another ranking of the magnetic orders. In our tests, r²SCAN's volumes for metals with moments on plutonium ran from 6% too small to 10% too large.", "The moments on plutonium are the spins alone, without the orbital moment, which opposes the spin and is usually as large or larger. The real moments on plutonium, and their order, may be quite different, and in many such metals they vanish.", "r²SCAN can give a metal moments that are too large, or that the real one lacks, and can choose the wrong order."], "caution": "Some of these results are doubtful; see the notes after them.", "values": {"magnetic_order": "ferromagnetic", "kind_of_order_is_decided_in_this_method": true, "net_moment_μB_per_formula_unit": 4.0, "magnetisation_T": 0.71, "site_moments_μB": {"Pu": 3.78, "P": -0.09, "N": -0.33}, "spin_polarisation_at_fermi_level_percent": 100, "whole_band_gap_of_the_insulating_spin_eV": 1.45, "with_spin_orbit": {"sizes_of_spin_moments_μB": {"Pu": 3.56, "N": 0.29}, "net_spin_moment_μB_per_formula_unit": 3.85}, "without_it_on_the_same_k_points": {"sizes_of_spin_moments_μB": {"Pu": 3.78, "N": 0.34}, "net_spin_moment_μB_per_formula_unit": 4.0}, "list_of_orders": [{"order": "parallel spins", "energy_meV_per_magnetic_atom": 0}, {"order": "spins opposed in none of the Pu–Pu pairs at 3.57 Å and all at 7.36 Å", "energy_meV_per_magnetic_atom": 12.6}, {"order": "spins opposed in 1/6 of the Pu–Pu pairs at 3.57 Å and half at 7.36 Å", "energy_meV_per_magnetic_atom": 73}, {"order": "spins opposed in all of the Pu–Pu pairs at 3.57 Å and none at 7.36 Å", "energy_meV_per_magnetic_atom": 78}]}, "structure": {"cell": {"a": 3.879, "c": 30.43}, "sites": [["Pu", "6c", 0, 0, 0.1209], ["Zn", "6c", 0, 0, 0.3038], ["P", "6c", 0, 0, 0.3871], ["N", "6c", 0, 0, 0.1952]], "relaxed_in": "r²SCAN", "starting_structure": "a calculated one from the Alexandria database"}, "ground_state": {"method": "r²SCAN", "program": "dft", "energy_above_hull_meV_per_atom": 0}, "notes_on_the_results": {"notes": ["By their coarse meshes of k-points, the list's energies can be several meV off.", "This is the lowest state found from nine collinear starts. The list's distances and energies, per Pu, are from rougher runs with fewer k-points, on the structure relaxed from parallel spins. With the two compared states relaxed and with the full k-points, the best other state lies 11.0 meV per Pu higher. The list leaves out further states, from +83 up.", "It is a half-metal, with its gap in the minority spin. DFT can miss strong correlation in the 5f bands of plutonium, so the real states at the Fermi level may be quite different."]}}